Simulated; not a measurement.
{"property": "hyperfine couplings of a paramagnetic defect, as ESR and ENDOR would see them", "host": "tetragonal SrTiO₃", "formula": "SrTiO3", "defect": "Rh on a site of Ti", "symbol": "Rh_Ti", "charge": 1, "spin_S": "1", "method": "Every coupling is calculated by DFT, and not measured, in the plane-wave PAW program VASP 6.6.1 (a patched build), with the tensors as in Szász, Hornos, Marsman and Gali (Phys. Rev. B 88, 075202). Each is under its method's name: the screened hybrid HSE06; DD-PBE0, an unscreened hybrid with a share of 1/ε∞ = 0.177 of exact exchange (with ε∞ from r²SCAN in our DFT code); the meta-GGA r²SCAN; or the GGA PBEsol. With less exact exchange a trapped carrier tends to spread further. The cell has 130 sites, on r²SCAN's lattice from our DFT code, with the Γ point alone, a cutoff of 400 eV and the PAW files O, Rh_sv_GW, Sr_sv_GW and Ti_sv. The starting structure and the spin came from an earlier search over sites, shapes and spins, in r²SCAN and HSE06 in our DFT code. HSE06 relaxed it at that spin, aiming at forces under 0.05 eV/Å. Each method was then made self-consistent at that one structure and spin, from HSE06's orbitals. The contact term includes VASP's perturbative term for the core's polarisation at O, Rh and Ti, which VASP finds with a GGA's potential in every method. It leaves out the frozen core's polarisation at Sr. No zero-field splitting is given, since this method can't give one for spins on heavier atoms or on separate anions. The calculation is scalar-relativistic, with no spin–orbit coupling, and so has no g shift and no orbital term. It has no vibrations either. Nuclear spins, moments and abundances are from EasySpin's table, after Stone (IAEA INDC(NDS)-0658 and 0650).", "lab_check": "For transition-metal guests' own nuclei, the method missed its check against 28 measured couplings: HSE06's median error in a coupling's size was 39%, with 8 within 30%. DD-PBE0's was 39%, r²SCAN's 51% and PBEsol's 48%. Even the 16 d³ and d⁵ ions of V to Fe, which have little orbital moment, were all too small in size in HSE06, by 30 to 57%. The 5 d⁷ and d⁸ ions of Co, Ni and Cu, whose orbital term is left out, were all too large, by 15 to 216%. For nuclei other than transition-metal guests' own, the method passed its check against 73 measured couplings of 45 centres: HSE06's median error in a coupling's size was 7%, with 65 within 30%. DD-PBE0's was 7%, r²SCAN's 10% and PBEsol's 19%. HSE06's median error in 16 measured quadrupole couplings' sizes was 8%, and 58 of 71 centres had the point group of their source's model. Signs weren't checked, and many of the measured values were read from abstracts or from others' tables. Another 8 measured centres have no finished calculation.", "known_error": "In tests in HSE06 on a few centres, the largest coupling of the atom with the most spin changed by up to 7% in a cell twice as large (5 centres, in SiC, AlN, Si₃N₄ and HfO₂), by up to 3% with a higher cutoff and finer grids (9 centres), and by under 1% when relaxed further (10). In the first two of those tests, weaker couplings changed by up to 11% and 6%. All of those were at the Γ point. For five more centres in smaller cells of InGaZnO₄, In₂O₃ and ZnO, three of them at a mean-value point, the higher cutoff and finer grids changed none by over 4%. In narrower gaps the spin reaches further, and the errors are larger: for Se⁺ in Si, in PBEsol, 512 sites on a mesh changed the nearest Si's coupling by about 20%, and a weaker one by over a factor of two. Each PAW file was tested on a few small radicals or free ions, against all-electron X2C in PySCF in the same functional, with the coupling's operator by our own code. Each isotope below has VASP's error in a for the worst test with s-like spin, and for the worst with pure p or d spin, whose a comes from polarisation alone, where there was such a test. Those errors are percentages of the all-electron HSE06 value, and a positive one lies on the side away from zero. With p or d spin, much of r²SCAN's and PBEsol's difference from HSE06 in a is this error in the core's treatment, so b and the atoms' spins compare the functionals more fairly. The field gradients weren't tested in that way. Quadrupole couplings of B, Zn, Ga, Ge and In may be somewhat off. Searching 47 defects again, with three times the random moves, found a state that was over 0.1 eV lower at 5 of their 154 stable charges (3%), all in oxides.", "definitions": "Couplings are for H = S·A·I, with the state's whole spin S, and include the sign of the isotope's magnetic moment. The isotropic part a is the contact term. The axial part b is half of the dipolar principal value of largest size, so an axial tensor has a + 2b along its axis and a − b across it. At g = 2, 28.0 MHz splits a line by 1 mT. Vzz is the electric field gradient's principal value of largest size, and η is |Vxx − Vyy|/|Vzz|. In the methods other than HSE06, b and Vzz are from the principal values whose axes lie nearest to HSE06's. An atom's spin is the net spin, in electrons, of all the space that is nearer to it than to any other atom, so a vacancy's is shared among its neighbours. The parts by angular momentum are those within its PAW sphere, which misses much of a diffuse orbital and can take in some of a neighbour's. Places are in Å from the defect's middle. They and the axes are in the Cartesian frame of the primitive cell below. A small v is a vacancy.", "notes": ["Spin lies in the d shell of Rh. Except in high-spin d⁵ and octahedral d³, the missing orbital term can change its couplings by up to a factor of three, or even their sign.", "A list of an atom's neighbours stops at twelve, so more can lie within its range of lengths.", "In the search for starts, HSE06's perfect cell of this host gained energy by distorting, so some of the distortion here may be the host's own."], "structure_in_HSE06": {"in_words": "One Rh lies on a 6-fold site of Ti, with 6 O at 1.86 to 1.99 Å.", "atoms_as_element_x_y_z_spin": ["Rh 0.00 0.00 0.00 1.15", "O -1.23 1.39 0.02 0.33", "O 1.27 -1.36 -0.07 0.31", "O -1.44 -1.31 -0.07 0.05", "O 0.00 -0.07 1.95 0.05", "O 1.48 1.33 0.05 0.02", "O 0.02 0.07 -1.99 0.02", "Sr 2.73 0.01 -1.95 0.00", "Sr 2.72 0.00 2.00 0.00", "Sr -0.04 -2.77 -1.93 0.00", "Sr -0.03 2.78 -1.95 0.00", "Sr -2.79 -0.01 -1.94 0.00", "Sr -0.02 -2.76 1.99 0.00", "Sr -2.76 -0.01 1.99 0.00", "Sr -0.02 2.76 2.00 0.00"]}, "spin_on_all_atoms_by_element": {"HSE06": {"O": 0.86, "Rh": 1.15, "Sr": 0.01, "Ti": -0.02}, "DD-PBE0": {"O": 0.9, "Rh": 1.1, "Sr": 0.01, "Ti": -0.01}, "r²SCAN": {"O": 0.94, "Rh": 1.06, "Sr": 0.01, "Ti": -0.01}, "PBEsol": {"O": 1.01, "Rh": 0.96, "Sr": 0.02, "Ti": 0.0}}, "isotopes": {"¹⁰³Rh": {"I": "1/2", "γ/2π_MHz/T": -1.348, "natural_abundance_percent": 100.0, "tests_on_radicals": {"with pure d spin": {"all_electron_a_in_HSE06_MHz": 95.3, "VASP's_error_percent": {"HSE06": 2, "r²SCAN": 7, "PBEsol": 1}}}}, "¹⁷O": {"I": "5/2", "γ/2π_MHz/T": -5.774, "Q_barn": -0.0256, "natural_abundance_percent": 0.038, "tests_on_radicals": {"with s-like spin": {"all_electron_a_in_HSE06_MHz": -275, "VASP's_error_percent": {"HSE06": 3, "r²SCAN": 15, "PBEsol": 6}}, "with pure p spin": {"all_electron_a_in_HSE06_MHz": -58.8, "VASP's_error_percent": {"HSE06": 5, "r²SCAN": 69, "PBEsol": 19}}, "VASP's_error_in_b_in_HSE06_percent": 2}}, "⁸⁷Sr": {"I": "9/2", "γ/2π_MHz/T": -1.851, "Q_barn": 0.305, "natural_abundance_percent": 7.0, "tests_on_radicals": {"with s-like spin": {"all_electron_a_in_HSE06_MHz": -405, "VASP's_error_percent": {"HSE06": -2, "r²SCAN": 24, "PBEsol": -1}}, "VASP's_error_in_b_in_HSE06_percent": 8}}, "⁴⁷Ti": {"I": "5/2", "γ/2π_MHz/T": -2.404, "Q_barn": 0.302, "natural_abundance_percent": 7.44, "tests_on_radicals": {"with pure d spin": {"all_electron_a_in_HSE06_MHz": 54.8, "VASP's_error_percent": {"HSE06": 21, "r²SCAN": -7}}, "with s-like spin": {"all_electron_a_in_HSE06_MHz": -40.1, "VASP's_error_percent": {"HSE06": -18, "r²SCAN": 28, "PBEsol": -20}}, "VASP's_error_in_b_in_HSE06_percent": 6}}}, "about_the_shells": "No symmetry was imposed on the runs. The approximate point group has those of the crystal's operations that keep the nearby atoms within 0.07 Å (0.2 Å in a flexible network, if its bonds match), and the main spins and their couplings within 15%, in HSE06 or on a mesh if one was run. Spins and tensors are averaged over it, since the supercell and its k-point often have less symmetry than the defect. Where they split like nuclei by more than that, the group found is too low. A shell is the nuclei of one element that lie about as far from the defect's middle and whose principal values match within about 5% of the largest, by symmetry or by chance. Its values are their mean, and its place, neighbours and axis are those of one of them. Only the defect's own atoms, those with the most spin and the most strongly coupled are given, and none that lies nearly as close to the defect's image in the next cell. The values are for one frozen structure, whose spin can be gathered on fewer atoms than ESR finds. A real centre that hops or tunnels between like distortions shows their average, and one on another of the host's sites may differ.", "approximate_point_group": "C1", "shells": [{"nucleus": "¹⁰³Rh", "count": 1, "role": "the defect's own and the one with the most spin in HSE06", "place_Å": "0.00 0.00 0.00", "neighbours": "6 O at 1.86 to 1.99 Å", "spin_on_each_atom": {"HSE06": 1.146, "DD-PBE0": 1.104, "r²SCAN": 1.064, "PBEsol": 0.965}, "spin_in_its_sphere_in_HSE06": {"s": 0.004, "d": 1.146, "f": -0.001}, "isotropic_a_MHz": {"HSE06": 36.9, "DD-PBE0": 34.4, "r²SCAN": 34.3, "PBEsol": 22.5}, "core's_part_of_a_in_HSE06_MHz": 12.8, "axial_b_MHz": {"HSE06": -10.7, "DD-PBE0": -10.3, "r²SCAN": -9.29, "PBEsol": -9.07}, "principal_values_in_HSE06_MHz": [47.6, 47.5, 15.5], "axis_of_b_in_HSE06": "-0.67 0.74 0.02"}, {"nucleus": "¹⁷O", "count": 1, "place_Å": "-1.23 1.39 0.02", "from_the_nearest_atom_with_the_most_spin_Å": 1.86, "neighbours": "1 Rh at 1.86 Å, 1 Ti at 2.16 Å and 2 Sr at 2.69 Å", "spin_on_each_atom": {"HSE06": 0.331, "DD-PBE0": 0.332, "r²SCAN": 0.329, "PBEsol": 0.331}, "spin_in_its_sphere_in_HSE06": {"s": 0.005, "p": 0.27}, "isotropic_a_MHz": {"HSE06": -12.5, "DD-PBE0": -9.87, "r²SCAN": -18.5, "PBEsol": -4.83}, "core's_part_of_a_in_HSE06_MHz": 22.9, "axial_b_MHz": {"HSE06": 13.8, "DD-PBE0": 13.6, "r²SCAN": 12.9, "PBEsol": 12.6}, "principal_values_in_HSE06_MHz": [-26.9, -25.8, 15.1], "axis_of_b_in_HSE06": "-0.62 0.79 -0.04", "quadrupole_coupling_eQVzz/h_MHz": {"HSE06": -3.68, "DD-PBE0": -3.57, "r²SCAN": -3.54, "PBEsol": -3.28}, "η_in_HSE06": 0.05}, {"nucleus": "¹⁷O", "count": 1, "place_Å": "1.27 -1.36 -0.07", "from_the_nearest_atom_with_the_most_spin_Å": 1.86, "neighbours": "1 Rh at 1.86 Å, 1 Ti at 2.14 Å and 2 Sr at 2.68 to 2.75 Å", "spin_on_each_atom": {"HSE06": 0.308, "DD-PBE0": 0.309, "r²SCAN": 0.308, "PBEsol": 0.308}, "spin_in_its_sphere_in_HSE06": {"s": 0.005, "p": 0.251}, "isotropic_a_MHz": {"HSE06": -11.6, "DD-PBE0": -9.11, "r²SCAN": -17.2, "PBEsol": -4.31}, "core's_part_of_a_in_HSE06_MHz": 21.2, "axial_b_MHz": {"HSE06": 12.9, "DD-PBE0": 12.7, "r²SCAN": 12.1, "PBEsol": 11.7}, "principal_values_in_HSE06_MHz": [-24.8, -24.2, 14.1], "axis_of_b_in_HSE06": "0.73 -0.68 -0.10", "quadrupole_coupling_eQVzz/h_MHz": {"HSE06": -3.82, "DD-PBE0": -3.7, "r²SCAN": -3.64, "PBEsol": -3.38}, "η_in_HSE06": 0.02}, {"nucleus": "¹⁷O", "count": 2, "place_Å": "0.00 -0.07 1.95", "from_the_nearest_atom_with_the_most_spin_Å": 1.95, "neighbours": "1 Rh at 1.95 Å, 1 Ti at 2.02 Å and 3 Sr at 2.69 to 2.77 Å", "spin_on_each_atom": {"HSE06": 0.046, "DD-PBE0": 0.052, "r²SCAN": 0.056, "PBEsol": 0.063}, "spin_in_its_sphere_in_HSE06": {"s": 0.001, "p": 0.035}, "isotropic_a_MHz": {"HSE06": -1.83, "DD-PBE0": -1.61, "r²SCAN": -3.39, "PBEsol": -1.06}, "core's_part_of_a_in_HSE06_MHz": 2.95, "axial_b_MHz": {"HSE06": -5.27, "DD-PBE0": -5.34, "r²SCAN": -5.41, "PBEsol": -5.19}, "principal_values_in_HSE06_MHz": [-12.4, 4.44, 2.45], "axis_of_b_in_HSE06": "-0.66 0.75 0.05", "quadrupole_coupling_eQVzz/h_MHz": {"HSE06": -6.83, "DD-PBE0": -6.61, "r²SCAN": -6.39, "PBEsol": -5.96}, "η_in_HSE06": 0.29}, {"nucleus": "¹⁷O", "count": 1, "place_Å": "1.48 1.33 0.05", "from_the_nearest_atom_with_the_most_spin_Å": 1.99, "neighbours": "1 Ti at 1.93 Å, 1 Rh at 1.99 Å and 2 Sr at 2.67 to 2.70 Å", "spin_on_each_atom": {"HSE06": 0.02, "DD-PBE0": 0.023, "r²SCAN": 0.026, "PBEsol": 0.029}, "spin_in_its_sphere_in_HSE06": {"p": 0.013}, "isotropic_a_MHz": {"HSE06": -0.19, "DD-PBE0": -0.17, "r²SCAN": -1.21, "PBEsol": -0.05}, "core's_part_of_a_in_HSE06_MHz": 1.17, "axial_b_MHz": {"HSE06": -2.68, "DD-PBE0": -2.67, "r²SCAN": -2.71, "PBEsol": -2.46}, "principal_values_in_HSE06_MHz": [-5.56, 3.04, 1.94], "axis_of_b_in_HSE06": "-0.64 0.77 0.04", "quadrupole_coupling_eQVzz/h_MHz": {"HSE06": -5.71, "DD-PBE0": -5.53, "r²SCAN": -5.33, "PBEsol": -4.98}, "η_in_HSE06": 0.14}, {"nucleus": "¹⁷O", "count": 1, "place_Å": "0.02 0.07 -1.99", "from_the_nearest_atom_with_the_most_spin_Å": 1.99, "neighbours": "1 Ti at 1.92 Å, 1 Rh at 1.99 Å and 2 Sr at 2.71 Å", "spin_on_each_atom": {"HSE06": 0.018, "DD-PBE0": 0.021, "r²SCAN": 0.024, "PBEsol": 0.027}, "spin_in_its_sphere_in_HSE06": {"p": 0.012}, "isotropic_a_MHz": {"HSE06": -0.1, "DD-PBE0": -0.1, "r²SCAN": -1.11, "PBEsol": -0.05}, "core's_part_of_a_in_HSE06_MHz": 1.04, "axial_b_MHz": {"HSE06": -2.49, "DD-PBE0": -2.48, "r²SCAN": -2.53, "PBEsol": -2.31}, "principal_values_in_HSE06_MHz": [-5.08, 2.88, 1.89], "axis_of_b_in_HSE06": "-0.65 0.76 -0.02", "quadrupole_coupling_eQVzz/h_MHz": {"HSE06": -5.58, "DD-PBE0": -5.4, "r²SCAN": -5.21, "PBEsol": -4.84}, "η_in_HSE06": 0.13}, {"nucleus": "⁸⁷Sr", "count": 1, "place_Å": "-0.04 -2.77 -1.93", "from_the_nearest_atom_with_the_most_spin_Å": 3.38, "neighbours": "12 O at 2.66 to 2.86 Å", "spin_on_each_atom": {"HSE06": 0.002, "DD-PBE0": 0.002, "r²SCAN": 0.002, "PBEsol": 0.004}, "spin_in_its_sphere_in_HSE06": {"p": 0.001}, "isotropic_a_MHz": {"HSE06": -0.81, "DD-PBE0": -0.98, "r²SCAN": -1.33, "PBEsol": -1.18}, "axial_b_MHz": {"HSE06": -0.25, "DD-PBE0": -0.26, "r²SCAN": -0.26, "PBEsol": -0.3}, "principal_values_in_HSE06_MHz": [-1.31, -0.6, -0.52], "axis_of_b_in_HSE06": "0.25 0.68 0.69", "quadrupole_coupling_eQVzz/h_MHz": {"HSE06": 6.51, "DD-PBE0": 6.55, "r²SCAN": 6.51, "PBEsol": 6.68}, "η_in_HSE06": 0.84}, {"nucleus": "⁴⁷Ti", "count": 2, "place_Å": "2.81 -2.84 0.05", "from_the_nearest_atom_with_the_most_spin_Å": 3.99, "neighbours": "6 O at 1.85 to 2.14 Å", "spin_on_each_atom": {"HSE06": -0.006, "DD-PBE0": -0.006, "r²SCAN": -0.005, "PBEsol": -0.003}, "spin_in_its_sphere_in_HSE06": {"p": -0.001, "d": -0.006}, "isotropic_a_MHz": {"HSE06": 0.55, "DD-PBE0": 0.51, "r²SCAN": 0.83, "PBEsol": 0.45}, "core's_part_of_a_in_HSE06_MHz": -0.16, "axial_b_MHz": {"HSE06": -0.02, "DD-PBE0": -0.03, "r²SCAN": -0.03, "PBEsol": -0.04}, "principal_values_in_HSE06_MHz": [0.58, 0.56, 0.5], "quadrupole_coupling_eQVzz/h_MHz": {"HSE06": 21.3, "DD-PBE0": 21.1, "r²SCAN": 21.4, "PBEsol": 20.4}, "η_in_HSE06": 0.26}], "agreement_between_methods": {"about": "Each is against HSE06. The overlap is 1 − Σ|s − s′|/Σ(|s| + |s′|) over all atoms, and is 1 where their spins are the same. The counts and the mean are over the shells above that have a principal value of 5 MHz or more in HSE06, and the mean is of the changes' sizes, in the principal value whose axis lies nearest to that of HSE06's largest.", "DD-PBE0": {"overlap_of_the_atoms'_spins": 0.98, "shells_with_the_same_sign_of_a": "6 of 6", "same_strongest_shell": true, "mean_change_in_the_largest_principal_value_percent": 5}, "r²SCAN": {"overlap_of_the_atoms'_spins": 0.96, "shells_with_the_same_sign_of_a": "6 of 6", "same_strongest_shell": true, "mean_change_in_the_largest_principal_value_percent": 17}, "PBEsol": {"overlap_of_the_atoms'_spins": 0.91, "shells_with_the_same_sign_of_a": "6 of 6", "same_strongest_shell": true, "mean_change_in_the_largest_principal_value_percent": 21}}, "host_crystal": {"space_group": "I4/mcm", "primitive_cell_Å": ["-5.5178 0.0000 0.0000", "0.0000 -5.5178 0.0000", "2.7589 2.7589 3.9129"], "supercell_matrix": [[-2, 1, 0], [-1, -1, 1], [2, 1, 3]], "nearest_image_Å": 12.3}, "run_times": ["a rough start in PBEsol or PBEsol+U, an HSE06 relaxation, and the couplings in HSE06 and then in the three other methods, in VASP (130 atoms): 6,671 s on 16 vCPUs (AMD EPYC)."]}